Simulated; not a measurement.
{"formula": "CaCu2Si2", "space_group": "I4/mmm", "property": "vacancy", "of": {"defect": "Cu vacancy", "charge": 0}, "method": {"name": "r²SCAN supercell, relaxed in a fixed cell", "program": "dft", "known_error": "In 25 pure metals the vacancy's energy was 0.3 eV from the measured one on average and up to 1.1 eV off; no alloy or metallic compound was checked, and of magnetic compounds only two oxides, whose O vacancies were 0.3 and 0.9 eV too high."}, "notes": ["It is in a supercell of 60 atoms that repeats every 9.9 Å.", "In the compound the chemical potential of Cu is at most its element's, and wherever it is lower, the vacancy costs less by as much."], "structure": {"cell": {"a": 4.035, "c": 9.855}, "sites": [["Ca", "2a", 0, 0, 0], ["Cu", "4d", 0, 0.5, 0.25], ["Si", "4e", 0, 0, 0.3798]], "relaxed_in": "r²SCAN", "starting_structure": "a measured one from the Crystallography Open Database"}, "values": {"formation_energy_with_its_atom_put_in_its_element_eV": 1.45, "the_same_with_no_atom_moved_eV": 1.52, "element_as": "fcc Cu (space group Fm-3m)", "change_of_net_moment_muB": 0.0}, "ground_state": {"method": "r²SCAN", "program": "dft", "energy_above_hull_meV_per_atom": 0, "magnetic_order": "none"}, "notes_on_the_results": {"notes": ["Relaxing moves the nearest atoms: 4 Si by 0.03 Å inwards; 4 Cu by 0.02 Å outwards.", "A learned potential (PET-OMat) gave DFT its first guess, and found no other low minimum by pushing the atoms around this vacancy."]}, "run_times": {"this_property": ["The learned potential PET-OMat, relaxations of a supercell with a vacancy (59 atoms, 1 defect position): 34 s on 16 vCPUs (Intel Xeon).", "r²SCAN relaxation in a fixed cell, 2 runs (18 k-points): 47 s (59 atoms, 5 steps) and 51 s (60 atoms, 4 steps) on 16 vCPUs (AMD EPYC).", "r²SCAN single point, 4 runs (59 atoms): from 27 s (18 k-points) to 4.5 min (175 k-points) on 16 vCPUs (AMD EPYC), summing to 7.8 min.", "r²SCAN single point, 2 runs (5 atoms): 13 s (216 k-points) and 72 s (2,100 k-points) on 4 vCPUs (AMD EPYC).", "Together these used 2.8 vCPU-hours.", "Its runs, timed or not, include those on the perfect crystal, but not any shared ones behind its element's energy."]}}